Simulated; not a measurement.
{"material": "Ni₂Si on 6H-SiC(0001)", "family": "contacts to silicon carbide", "design": {"semiconductor": "6H-SiC", "face": "(0001)", "contact": "Ni2Si"}, "name": "Ni₂Si on 6H-SiC(0001)", "semiconductor": "6H-SiC", "semiconductor_face": "(0001)", "contact": "Ni2Si", "contact_structure": "Co₂Si type", "contact_space_group": "Pnma", "spin": "none, so any magnetic order is left out", "terminating_element": null, "segregated_element": null, "method": "Periodic cells of alternating semiconductor and contact, each with two interfaces and its own orientation of the contact, which takes the strain. The learned potential PET-MAD chose each cell's endings and arrangement. Our DFT code then relaxed all but the semiconductor's middle in r²SCAN (PAW, 480 eV). A barrier joins r²SCAN's Fermi level to the bulk's HSE06 band edges through the electrostatic potential in that middle, with spin–orbit coupling in the valence edge. It is the named face's, and the interface energy is the mean of that face's and the opposite one's. The interface energy is against the bulk semiconductor and the strained contact, whose strain energy is the learned potential's, at the chemical potentials given, and against the pure element for any added atoms. A relaxation has settled once its forces are under 0.12 eV/Å and the next step promises under 0.03 eV, or once they are under 0.35 eV/Å and two steps have gained under 0.03 eV.", "check_against_measurements": {"summary": "This method failed its comparison with measurements on such contacts. Against 8 published barriers of cleanly laid or reacted contacts on bare 6H-SiC, it was 0.39 eV off (root mean square), and 0.18 eV too high on average. Seven more, on oxygen-covered 3C-SiC, were 0.71 eV too low. Over all 15, the difference between two contacts was 0.51 eV off, which is worse than the 0.41 eV of predicting none, and had the right sign in only 12 of 23 pairs that differ by 0.2 eV or more. Most compounds, and interface energies, are unchecked. The calculated gaps are 0.11 to 0.14 eV under the measured ones in Hara's thesis (Kyoto University). So these values are this method's, and aren't known to be a real contact's.", "properties": {}}, "notes": ["with one cell, the barrier is that of the arrangement found, and another search could give a different one", "on this polar face the barrier is rough, as the potential's slope in the semiconductor's middle is followed in a straight line to the face", "every interface is clean and at 0 K; the search lets the outer 3 to 4 Å of each crystal mix, which for a reactive metal can take up most or all of the contact, as that may be only 11 Å thick", "the search is short and can miss the lowest arrangement, and the barriers have no image lowering or band bending", "the k-mesh is shifted to leave out the zone's centre, so states at a band's very edge aren't sampled; a negative barrier means that the Fermi level lies in the band, and its size is rough", "VASP supplied the band edges' small steps from the k-mesh to the true extrema, and the spin–orbit shift", "the search could add or remove outer atoms, so the element that meets the contact needn't be the one that usually ends this face"], "electron_barrier_eV": 1.39, "hole_barrier_eV": 1.52, "hse06_band_gap_eV": 2.91, "interface_energy_J_per_m2": 1.95, "values_are": "means over the cells", "cells_without_a_result": 0, "barrier_standard_error_eV": 0.27, "barrier_standard_error_is": "from the 0.27 eV by which such a contact's cells usually scatter", "chemical_potentials_against_the_elements_eV": {"Si": -0.36, "C": -0.36, "Ni": -0.62}, "cells": [{"contact_face": "(011)", "contact_strains_percent": [0.9, -6.5], "area_angstrom2": 73.8, "formula": "C72Ni63Si113", "electron_barrier_eV": 1.39, "hole_barrier_eV": 1.52, "interface_energy_J_per_m2": 1.95, "rough_electron_barrier_at_the_opposite_face_eV": 1.01, "k_mesh": [4, 4, 1], "largest_force_eV_per_angstrom": 0.118, "relaxation_settled": true, "thickest_mixed_layer_angstrom": 0.0, "contact_atoms": 95, "contact_atoms_over_3.6_angstrom_from_the_semiconductors": 63, "structure_from_the_learned_potential": {"lattice_angstrom": [[9.23, 0.0, 0.0], [-4.615, 7.993, 0.0], [-4.966, 3.012, 36.078]], "species": ["Ni", "Ni", "Ni", "Ni", "Si", "Si", "Si", "Si", "Si", "Si", "Si", "Ni", "Si", "Ni", "Ni", "Ni", "Ni", "Ni", "Ni", "Ni", "Ni", "Ni", "Ni", "Si", "Si", "Si", "Si", "Si", "Si", "Si", "Si", "Si", "C", "C", "C", "C", "C", "C", "C", "C", "C", "Si", "Si", "Si", "Si", "Si", "Si", "Si", "Si", "Si", "C", "C", "C", "C", "C", "C", "C", "C", "C", "Si", "Si", "Si", "Si", "Si", "Si", "Si", "Si", "Si", "C", "C", "C", "C", "C", "C", "C", "C", "C", "Si", "Si", "Si", "Si", "Si", "Si", "Si", "Si", "Si", "C", "C", "C", "C", "C", "C", "C", "C", "C", "Si", "Si", "Si", "Si", "Si", "Si", "Si", "Si", "Si", "C", "C", "C", "C", "C", "C", "C", "C", "C", "Si", "Si", "Si", "Si", "Si", "Si", "Si", "Si", "Si", "C", "C", "C", "C", "C", "C", "C", "C", "C", "Si", "Si", "Si", "Si", "Si", "Si", "Si", "Si", "Si", "C", "C", "C", "C", "C", "C", "C", "C", "C", "Si", "Si", "Si", "Si", "Si", "Si", "Si", "Si", "Si", "C", "C", "C", "C", "C", "C", "C", "C", "C", "Si", "Si", "Si", "Si", "Si", "Si", "Si", "Si", "Si", "Ni", "Ni", "Si", "Ni", "Si", "Si", "Ni", "Si", "Ni", "Ni", "Si", "Si", "Si", "Si", "Ni", "Ni", "Ni", "Ni", "Ni", "Ni", "Ni", "Ni", "Ni", "Ni", "Ni", "Ni", "Ni", "Ni", "Si", "Si", "Si", "Si", "Si", "Si", "Si", "Si", "Ni", "Ni", "Ni", "Ni", "Ni", "Ni", "Ni", "Ni", "Ni", "Ni", "Ni", "Ni", "Ni", "Ni", "Ni", "Ni", "Si", "Si", "Si", "Si", "Si", "Si", "Si", "Si", "Ni", "Ni", "Ni", "Ni", "Ni", "Ni", "Ni", "Ni", "Ni", "Ni", "Ni", "Ni"], "cartesian_positions_angstrom": [[-0.285, 4.65, -13.51], [3.616, 6.032, -13.456], [2.073, 0.655, -13.448], [6.012, 2.122, -13.365], [-1.888, 6.382, -13.202], [2.11, 7.897, -13.184], [0.519, 2.373, -13.169], [4.238, 3.881, -13.122], [4.133, 1.203, -12.655], [1.669, 5.108, -12.477], [4.925, 7.473, -12.348], [0.238, 6.82, -12.508], [-1.934, 3.646, -12.299], [5.622, 5.357, -11.736], [8.024, 1.394, -11.828], [2.452, 2.881, -11.932], [0.137, 3.561, -11.136], [4.787, 2.769, -11.095], [-1.273, 5.579, -11.049], [5.861, 0.455, -11.047], [-1.314, 7.967, -11.039], [1.14, 1.036, -11.006], [3.338, 5.116, -11.006], [-2.993, 6.952, -9.948], [3.06, 1.839, -9.876], [2.661, 6.984, -9.899], [1.486, 4.736, -9.772], [0.169, 6.891, -9.753], [-0.332, 1.929, -9.68], [5.016, 4.416, -9.668], [6.369, 2.051, -9.627], [-1.61, 4.112, -9.538], [3.039, 7.106, -7.975], [3.071, 1.805, -7.95], [-3.081, 7.071, -7.981], [1.544, 4.441, -7.89], [-0.009, 7.096, -7.865], [-0.035, 1.776, -7.835], [4.661, 4.447, -7.831], [6.154, 1.788, -7.783], [-1.502, 4.424, -7.72], [4.599, 7.963, -7.327], [3.064, 0.003, -7.319], [1.531, 2.668, -7.276], [3.085, 5.338, -7.282], [1.528, 7.987, -7.245], [4.605, 2.665, -7.227], [0.025, 5.336, -7.194], [-3.049, 5.343, -7.198], [7.687, 2.65, -7.116], [-0.004, -0.014, -5.399], [7.691, 2.658, -5.273], [6.159, 5.339, -5.325], [-1.551, 7.998, -5.393], [1.536, 2.664, -5.371], [0.012, 5.332, -5.319], [1.538, 7.989, -5.35], [4.604, 2.664, -5.342], [3.081, 5.333, -5.373], [3.077, 7.103, -4.727], [6.143, 1.768, -4.704], [4.613, 4.445, -4.718], [-3.081, 7.114, -4.725], [0.007, 1.761, -4.718], [-1.532, 4.447, -4.698], [-0.006, 7.112, -4.723], [3.068, 1.774, -4.726], [1.548, 4.44, -4.72], [3.077, 7.105, -2.831], [6.153, 1.776, -2.831], [4.615, 4.441, -2.831], [-3.077, 7.105, -2.831], [0.0, 1.776, -2.831], [-1.538, 4.441, -2.831], [0.0, 7.105, -2.831], [3.077, 1.776, -2.831], [1.538, 4.441, -2.831], [1.538, 6.217, -2.204], [4.615, 0.888, -2.204], [3.077, 3.553, -2.204], [4.615, 6.217, -2.204], [7.692, 0.888, -2.204], [6.153, 3.553, -2.204], [-1.538, 6.217, -2.204], [1.538, 0.888, -2.204], [0.0, 3.553, -2.204], [1.538, 6.217, -0.317], [4.615, 0.888, -0.317], [3.077, 3.553, -0.317], [4.615, 6.217, -0.317], [7.692, 0.888, -0.317], [6.153, 3.553, -0.317], [-1.538, 6.217, -0.317], [1.538, 0.888, -0.317], [0.0, 3.553, -0.317], [0.0, 0.0, 0.314], [7.692, 2.664, 0.314], [6.153, 5.329, 0.314], [-1.538, 7.993, 0.314], [1.538, 2.664, 0.314], [0.0, 5.329, 0.314], [1.538, 7.993, 0.314], [4.615, 2.664, 0.314], [3.077, 5.329, 0.314], [0.0, 0.0, 2.206], [7.692, 2.664, 2.206], [6.153, 5.329, 2.206], [-1.538, 7.993, 2.206], [1.538, 2.664, 2.206], [0.0, 5.329, 2.206], [1.538, 7.993, 2.206], [4.615, 2.664, 2.206], [3.077, 5.329, 2.206], [1.538, 6.217, 2.831], [4.615, 0.888, 2.831], [3.077, 3.553, 2.831], [4.615, 6.217, 2.831], [7.692, 0.888, 2.831], [6.153, 3.553, 2.831], [-1.538, 6.217, 2.831], [1.538, 0.888, 2.831], [0.0, 3.553, 2.831], [1.542, 6.221, 4.716], [4.618, 0.888, 4.719], [3.077, 3.555, 4.715], [4.612, 6.216, 4.722], [7.69, 0.89, 4.721], [6.157, 3.552, 4.726], [-1.537, 6.219, 4.726], [1.534, 0.885, 4.718], [-0.001, 3.552, 4.721], [3.077, 7.11, 5.354], [6.154, 1.776, 5.358], [4.615, 4.438, 5.348], [-3.081, 7.103, 5.35], [-0.004, 1.774, 5.348], [-1.534, 4.442, 5.358], [0.007, 7.105, 5.348], [3.076, 1.776, 5.332], [1.537, 4.447, 5.337], [3.071, 1.772, 7.208], [1.536, 4.456, 7.217], [-0.008, 1.776, 7.239], [4.613, 4.432, 7.239], [0.013, 7.106, 7.237], [-3.084, 7.101, 7.244], [3.079, 7.115, 7.247], [6.152, 1.777, 7.256], [-1.527, 4.443, 7.26], [1.538, 2.679, 7.823], [-1.532, 7.99, 7.837], [3.073, 5.335, 7.854], [6.152, 5.32, 7.867], [4.596, 2.649, 7.867], [7.69, 2.666, 7.89], [-4.616, 7.999, 7.889], [0.015, 5.341, 7.888], [1.542, 7.995, 7.898], [1.532, 2.699, 9.68], [-1.528, 7.979, 9.704], [3.081, 5.341, 9.733], [6.146, 5.3, 9.771], [4.558, 2.629, 9.774], [6.169, 0.01, 9.807], [7.685, 2.675, 9.808], [0.011, 0.014, 9.822], [0.042, 5.357, 9.824], [4.593, 4.415, 10.353], [-3.045, 7.096, 10.372], [2.988, 1.74, 10.385], [-1.523, 4.458, 10.406], [0.05, 1.819, 10.399], [6.13, 1.803, 10.447], [1.592, 4.427, 10.444], [3.098, 7.093, 10.455], [-0.012, 7.156, 10.475], [-0.59, 5.215, 12.367], [1.901, 1.335, 12.443], [-2.298, 6.84, 12.581], [5.727, 2.282, 12.655], [0.133, 2.786, 12.651], [4.284, 4.341, 12.675], [3.319, 6.5, 12.676], [6.638, 0.296, 12.781], [1.956, 4.124, 12.741], [-0.228, 7.81, 12.795], [-2.201, 4.045, 13.456], [3.628, 2.005, 13.585], [0.123, 0.065, 13.625], [1.193, 6.07, 13.633], [5.436, 5.874, 13.93], [7.783, 1.89, 13.971], [2.445, 0.093, 14.537], [0.105, 4.105, 14.568], [5.045, 3.519, 14.72], [2.723, 7.542, 14.878], [3.184, 5.139, 14.847], [0.865, 1.863, 14.922], [5.474, 1.088, 14.889], [-1.518, 5.825, 14.963], [4.951, 7.414, 15.884], [7.237, 3.447, 15.838], [1.016, 6.027, 15.886], [3.337, 2.035, 15.857], [1.824, 3.719, 16.033], [-0.512, 7.687, 16.064], [5.591, 5.243, 16.131], [7.893, 1.287, 16.17], [3.084, 6.381, 16.898], [5.402, 2.407, 16.865], [-0.682, 4.932, 16.946], [1.646, 0.944, 16.938], [3.848, 4.126, 17.13], [6.15, 0.128, 17.16], [0.068, 2.774, 17.198], [-2.261, 6.768, 17.23], [1.554, 4.854, 18.031], [3.861, 0.862, 18.028], [8.796, 0.382, 18.052], [6.48, 4.376, 18.041], [4.831, 6.082, 18.362], [7.139, 2.088, 18.368], [2.261, 2.61, 18.404], [-0.059, 6.595, 18.41], [1.76, 0.245, 19.228], [-0.546, 4.229, 19.212], [2.53, 6.848, 19.14], [4.818, 2.863, 19.125], [3.337, 4.553, 19.44], [5.639, 0.534, 19.447], [-2.179, 6.077, 19.481], [0.168, 2.078, 19.453], [4.548, 7.277, 20.301], [6.801, 3.312, 20.276], [0.851, 5.786, 20.362], [3.144, 1.777, 20.352], [5.301, 4.954, 20.592], [7.619, 0.923, 20.576], [1.558, 3.63, 20.619], [-0.785, 7.599, 20.599], [3.023, 5.763, 21.356], [5.341, 1.777, 21.321], [1.049, 1.224, 21.403], [-1.203, 5.258, 21.384], [-2.92, 6.886, 21.763], [-0.625, 2.969, 21.516], [3.722, 3.485, 21.874], [1.323, 7.496, 21.926]]}, "structure_relaxed_in_r2scan": {"lattice_angstrom": [[9.23, 0.0, 0.0], [-4.615, 7.993, 0.0], [-4.972, 3.008, 36.079]], "species": ["Ni", "Ni", "Ni", "Ni", "Si", "Si", "Si", "Si", "Si", "Si", "Si", "Ni", "Si", "Ni", "Ni", "Ni", "Ni", "Ni", "Ni", "Ni", "Ni", "Ni", "Ni", "Si", "Si", "Si", "Si", "Si", "Si", "Si", "Si", "Si", "C", "C", "C", "C", "C", "C", "C", "C", "C", "Si", "Si", "Si", "Si", "Si", "Si", "Si", "Si", "Si", "C", "C", "C", "C", "C", "C", "C", "C", "C", "Si", "Si", "Si", "Si", "Si", "Si", "Si", "Si", "Si", "C", "C", "C", "C", "C", "C", "C", "C", "C", "Si", "Si", "Si", "Si", "Si", "Si", "Si", "Si", "Si", "C", "C", "C", "C", "C", "C", "C", "C", "C", "Si", "Si", "Si", "Si", "Si", "Si", "Si", "Si", "Si", "C", "C", "C", "C", "C", "C", "C", "C", "C", "Si", "Si", "Si", "Si", "Si", "Si", "Si", "Si", "Si", "C", "C", "C", "C", "C", "C", "C", "C", "C", "Si", "Si", "Si", "Si", "Si", "Si", "Si", "Si", "Si", "C", "C", "C", "C", "C", "C", "C", "C", "C", "Si", "Si", "Si", "Si", "Si", "Si", "Si", "Si", "Si", "C", "C", "C", "C", "C", "C", "C", "C", "C", "Si", "Si", "Si", "Si", "Si", "Si", "Si", "Si", "Si", "Ni", "Ni", "Si", "Ni", "Si", "Si", "Ni", "Si", "Ni", "Ni", "Si", "Si", "Si", "Si", "Ni", "Ni", "Ni", "Ni", "Ni", "Ni", "Ni", "Ni", "Ni", "Ni", "Ni", "Ni", "Ni", "Ni", "Si", "Si", "Si", "Si", "Si", "Si", "Si", "Si", "Ni", "Ni", "Ni", "Ni", "Ni", "Ni", "Ni", "Ni", "Ni", "Ni", "Ni", "Ni", "Ni", "Ni", "Ni", "Ni", "Si", "Si", "Si", "Si", "Si", "Si", "Si", "Si", "Ni", "Ni", "Ni", "Ni", "Ni", "Ni", "Ni", "Ni", "Ni", "Ni", "Ni", "Ni"], "cartesian_positions_angstrom": [[-0.245, 4.636, -13.505], [3.635, 6.038, -13.445], [2.068, 0.638, -13.44], [5.999, 2.131, -13.346], [-1.882, 6.352, -13.208], [2.088, 7.914, -13.16], [0.518, 2.355, -13.146], [4.211, 3.885, -13.125], [4.101, 1.228, -12.635], [1.69, 5.14, -12.492], [4.97, 7.428, -12.327], [0.238, 6.816, -12.504], [-1.905, 3.639, -12.334], [5.632, 5.301, -11.752], [8.007, 1.409, -11.772], [2.44, 2.902, -11.915], [0.13, 3.545, -11.118], [4.807, 2.804, -11.107], [-1.256, 5.567, -11.037], [5.836, 0.48, -11.03], [-1.319, 7.952, -11.024], [1.146, 1.022, -11.011], [3.329, 5.155, -11.008], [-2.977, 6.914, -9.943], [3.096, 1.837, -9.894], [2.611, 6.981, -9.877], [1.467, 4.752, -9.774], [0.162, 6.892, -9.737], [-0.309, 1.917, -9.673], [4.968, 4.45, -9.66], [6.348, 2.08, -9.623], [-1.591, 4.102, -9.529], [3.03, 7.109, -7.965], [3.077, 1.806, -7.967], [-3.078, 7.061, -7.982], [1.546, 4.445, -7.891], [-0.009, 7.098, -7.856], [-0.038, 1.774, -7.836], [4.664, 4.448, -7.826], [6.157, 1.792, -7.785], [-1.498, 4.417, -7.717], [4.601, 7.959, -7.332], [3.063, 0.003, -7.325], [1.536, 2.668, -7.288], [3.084, 5.34, -7.28], [1.523, 7.994, -7.24], [4.607, 2.666, -7.231], [0.025, 5.337, -7.191], [-3.045, 5.338, -7.194], [7.688, 2.648, -7.112], [-0.002, -0.015, -5.396], [7.691, 2.658, -5.269], [6.162, 5.337, -5.32], [-1.55, 8.001, -5.391], [1.539, 2.665, -5.374], [0.014, 5.333, -5.316], [1.538, 7.992, -5.344], [4.604, 2.666, -5.34], [3.08, 5.334, -5.37], [3.078, 7.104, -4.73], [6.143, 1.77, -4.704], [4.613, 4.446, -4.719], [-3.079, 7.114, -4.727], [0.009, 1.762, -4.722], [-1.529, 4.446, -4.697], [-0.004, 7.113, -4.724], [3.069, 1.775, -4.728], [1.548, 4.44, -4.722], [3.077, 7.105, -2.831], [6.153, 1.776, -2.831], [4.615, 4.441, -2.831], [-3.077, 7.105, -2.831], [0.0, 1.776, -2.831], [-1.538, 4.441, -2.831], [0.0, 7.105, -2.831], [3.077, 1.776, -2.831], [1.538, 4.441, -2.831], [1.538, 6.217, -2.204], [4.615, 0.888, -2.204], [3.077, 3.553, -2.204], [4.615, 6.217, -2.204], [7.692, 0.888, -2.204], [6.153, 3.553, -2.204], [-1.538, 6.217, -2.204], [1.538, 0.888, -2.204], [0.0, 3.553, -2.204], [1.538, 6.217, -0.317], [4.615, 0.888, -0.317], [3.077, 3.553, -0.317], [4.615, 6.217, -0.317], [7.692, 0.888, -0.317], [6.153, 3.553, -0.317], [-1.538, 6.217, -0.317], [1.538, 0.888, -0.317], [0.0, 3.553, -0.317], [0.0, 0.0, 0.314], [7.692, 2.664, 0.314], [6.153, 5.329, 0.314], [-1.538, 7.993, 0.314], [1.538, 2.664, 0.314], [0.0, 5.329, 0.314], [1.538, 7.993, 0.314], [4.615, 2.664, 0.314], [3.077, 5.329, 0.314], [0.0, 0.0, 2.206], [7.692, 2.664, 2.206], [6.153, 5.329, 2.206], [-1.538, 7.993, 2.206], [1.538, 2.664, 2.206], [0.0, 5.329, 2.206], [1.538, 7.993, 2.206], [4.615, 2.664, 2.206], [3.077, 5.329, 2.206], [1.538, 6.217, 2.831], [4.615, 0.888, 2.831], [3.077, 3.553, 2.831], [4.615, 6.217, 2.831], [7.692, 0.888, 2.831], [6.153, 3.553, 2.831], [-1.538, 6.217, 2.831], [1.538, 0.888, 2.831], [0.0, 3.553, 2.831], [1.538, 6.22, 4.712], [4.612, 0.889, 4.716], [3.073, 3.553, 4.713], [4.61, 6.215, 4.719], [7.686, 0.889, 4.717], [6.152, 3.553, 4.722], [-1.541, 6.218, 4.721], [1.529, 0.886, 4.717], [-0.004, 3.553, 4.718], [3.074, 7.11, 5.352], [6.148, 1.777, 5.353], [4.61, 4.437, 5.348], [-3.085, 7.103, 5.35], [-0.011, 1.775, 5.349], [-1.538, 4.443, 5.355], [0.002, 7.106, 5.345], [3.07, 1.776, 5.336], [1.534, 4.447, 5.338], [3.062, 1.773, 7.208], [1.532, 4.453, 7.215], [-0.017, 1.778, 7.238], [4.605, 4.431, 7.235], [0.004, 7.109, 7.228], [-3.089, 7.101, 7.241], [3.076, 7.116, 7.242], [6.14, 1.778, 7.247], [-1.537, 4.447, 7.25], [1.529, 2.677, 7.829], [-1.538, 7.992, 7.843], [3.068, 5.337, 7.855], [6.142, 5.32, 7.871], [4.586, 2.649, 7.871], [7.675, 2.67, 7.883], [-4.619, 8.001, 7.894], [0.008, 5.343, 7.879], [1.536, 7.995, 7.891], [1.518, 2.696, 9.689], [-1.542, 7.985, 9.708], [3.075, 5.341, 9.731], [6.134, 5.307, 9.768], [4.549, 2.633, 9.775], [6.16, 0.011, 9.793], [7.664, 2.681, 9.788], [0.005, 0.023, 9.831], [0.032, 5.359, 9.802], [4.582, 4.417, 10.364], [-3.048, 7.095, 10.379], [2.983, 1.746, 10.401], [-1.538, 4.463, 10.407], [0.014, 1.837, 10.387], [6.118, 1.801, 10.443], [1.577, 4.432, 10.432], [3.083, 7.094, 10.456], [-0.02, 7.157, 10.458], [-0.59, 5.216, 12.34], [1.991, 1.318, 12.466], [-2.297, 6.85, 12.592], [5.778, 2.262, 12.668], [0.191, 2.716, 12.65], [4.275, 4.332, 12.679], [3.342, 6.514, 12.68], [6.658, 0.292, 12.782], [1.955, 4.138, 12.708], [-0.206, 7.803, 12.782], [-2.172, 4.055, 13.443], [3.693, 1.986, 13.593], [0.164, 0.061, 13.649], [1.193, 6.068, 13.619], [5.433, 5.87, 13.937], [7.806, 1.893, 13.978], [2.472, 0.099, 14.573], [0.119, 4.108, 14.533], [5.073, 3.532, 14.695], [2.744, 7.561, 14.875], [3.186, 5.139, 14.834], [0.858, 1.866, 14.942], [5.498, 1.092, 14.919], [-1.523, 5.817, 14.962], [4.962, 7.409, 15.896], [7.252, 3.45, 15.82], [1.039, 6.01, 15.865], [3.361, 2.043, 15.851], [1.834, 3.705, 16.022], [-0.485, 7.658, 16.072], [5.595, 5.254, 16.127], [7.891, 1.304, 16.18], [3.085, 6.394, 16.89], [5.405, 2.427, 16.863], [-0.654, 4.916, 16.933], [1.682, 0.928, 16.921], [3.847, 4.135, 17.13], [6.158, 0.125, 17.168], [0.077, 2.758, 17.211], [-2.251, 6.751, 17.243], [1.563, 4.853, 18.015], [3.877, 0.868, 18.01], [8.811, 0.385, 18.054], [6.498, 4.38, 18.024], [4.823, 6.069, 18.381], [7.132, 2.086, 18.387], [2.252, 2.604, 18.43], [-0.066, 6.588, 18.424], [1.758, 0.254, 19.213], [-0.548, 4.229, 19.199], [2.536, 6.828, 19.126], [4.826, 2.862, 19.104], [3.335, 4.514, 19.45], [5.647, 0.497, 19.449], [-2.199, 6.085, 19.492], [0.146, 2.094, 19.47], [4.548, 7.284, 20.31], [6.789, 3.345, 20.278], [0.854, 5.773, 20.37], [3.161, 1.776, 20.367], [5.278, 4.948, 20.609], [7.616, 0.903, 20.576], [1.54, 3.622, 20.641], [-0.801, 7.602, 20.593], [3.025, 5.763, 21.344], [5.345, 1.784, 21.287], [1.068, 1.226, 21.394], [-1.185, 5.254, 21.376], [-2.93, 6.863, 21.774], [-0.67, 2.93, 21.543], [3.698, 3.474, 21.941], [1.297, 7.49, 21.916]]}}], "notes_on_the_results": {"notes": ["the chemical potentials given are in the middle of the range that the two crystals allow; the search could add or remove atoms at those, as if from a reservoir, and the interface energy includes what that gained; had the two crystals been their only source, with pure elements left over, the same cells would give about 2.3 J/m², or less if those elements reacted in turn"]}, "run_times": ["structure search with the learned potential PET-MAD (248 atoms): 1,381 s on 16 vCPUs (Intel Xeon).", "r²SCAN relaxation in our DFT code (248 atoms): 238 s on 16 vCPUs (AMD EPYC).", "r²SCAN single point in our DFT code (248 atoms): 2,570 s on 16 vCPUs (AMD EPYC)."]}